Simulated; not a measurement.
{"formula": "CaFe4O6", "space_group": "Cmcm", "property": "phonon spectrum", "method": {"name": "harmonic phonons by finite displacements in r²SCAN+U", "program": "The DFT code for the forces and phonopy 4.13 for the interpolation, with our own scripts for the force constants and sums", "known_error": "In our tests of r²SCAN on magnetic insulators, mostly with a U, the highest optical frequency at Γ, without any longitudinal shift, was typically 1% from the measured one and at worst 35% (17 crystals), and the entropy, which lacks the spins' part, up to 22% too low (4)."}, "notes": ["The force constants are from frozen waves at 12 distinct wavevectors, on a superlattice that is at least 10 Å across.", "Its magnetic state has less symmetry than its space group, as has any distortion that comes with it, which can split modes, and where it makes two kinds of one named point, the softer is listed.", "The LO–TO splitting is from Born charges and ε∞ found by perturbation theory with PBEsol+U, on the crystal as relaxed in PBEsol+U, with a U of 3.5 eV on Fe, so the longitudinal modes and the highest frequency are less sure than the rest.", "The sums over the modes are given whether or not the crystal survives to each temperature, and leave out anharmonicity, thermal expansion and the spins' part.", "An instability between the calculated wavevectors could be missed, as could a weak one to a uniform strain.", "The Debye temperature is that of a Debye spectrum with the same mean frequency, and can lie far from the usual one, which rests on the sound waves.", "The dispersion's lines are in the reciprocal axes of the conventional cell, and run from Γ up to the wave that doubles the primitive cell. A point with * is interpolated, which is least sure for the lowest branches, and can make a real mode imaginary. At ζ = 0 the longitudinal modes have their shift for that direction. The moments make some equivalent directions unlike. Each line is only one of those, and its indices don't say which.", "Wavevectors q are in the reciprocal axes of the conventional cell. After ≡ comes the shortest equivalent one.", "The remaining notes are on the crystal's structure and ground state.", "In our tests on oxides, the gap in r²SCAN with a U missed measured ones by 0.5 eV on average, and was about as often too wide as too narrow.", "r²SCAN+U can choose the wrong magnetic order, or give one to a crystal that really has none."], "caution": "The crystal's structure or ground state is in some doubt; see the notes after the results.", "structure": {"cell": {"a": 3.057, "b": 10.132, "c": 15.07}, "sites": [["Ca", "4c", 0, 0.163, 0.25], ["Fe", "8f", 0, 0.0905, 0.633], ["Fe", "8f", 0, 0.3609, 0.5439], ["O", "4a", 0, 0, 0], ["O", "4c", 0, 0.8326, 0.25], ["O", "8f", 0, 0.2888, 0.085], ["O", "8f", 0, 0.4591, 0.657]], "relaxed_in": "r²SCAN+U (U = 2.5 eV on Fe)", "starting_structure": "a measured one from the Crystallography Open Database"}, "values": {"has_imaginary_modes": false, "highest_frequency_cm-1": 679, "optical_frequencies_at_gamma_cm-1": [68, 70, 75, 92, 123, 140, 141, 145, 150, 163, 163, 165, 166, 167, 168, 172, 172, 193, 203, 241, 247, 256, 258, 273, 285, 288, 289, 293, 297, 297, 302, 306, 308, 309, 319, 319, 328, 332, 336, 337, 345, 349, 352, 364, 376, 392, 393, 395, 424, 434, 438, 455, 471, 473, 518, 521, 527, 532, 537, 571, 583, 619, 677], "frequencies_at_zone_boundary_cm-1": {"q = (0, 0, 1/2)": [35, 35, 41, 41, 80, 80, 111, 111, 117, 117, 149, 149, 161, 161, 164, 164, 171, 171, 204, 204, 206, 206, 235, 235, 267, 267, 278, 278, 288, 288, 296, 296, 302, 302, 306, 306, 316, 316, 324, 324, 337, 337, 351, 351, 354, 354, 369, 369, 394, 394, 407, 407, 461, 461, 464, 464, 517, 517, 526, 526, 544, 544, 578, 578, 677, 677], "q = (1, 0, 0) ≡ (0, 1, 0)": [65, 108, 111, 116, 117, 123, 127, 132, 132, 134, 143, 145, 147, 147, 151, 158, 159, 161, 168, 172, 182, 184, 209, 234, 240, 244, 250, 286, 288, 290, 295, 295, 298, 300, 306, 310, 312, 312, 315, 325, 329, 345, 353, 359, 365, 368, 402, 406, 406, 410, 410, 418, 440, 451, 465, 468, 501, 510, 517, 543, 544, 557, 581, 599, 617, 625], "q = (1, 0, 1/2) ≡ (0, 1, 1/2)": [92, 92, 109, 109, 122, 122, 128, 128, 134, 134, 144, 144, 145, 145, 153, 153, 161, 161, 170, 170, 183, 183, 223, 223, 245, 245, 267, 267, 287, 287, 292, 292, 303, 303, 305, 305, 311, 311, 316, 316, 352, 352, 356, 356, 357, 357, 404, 404, 407, 407, 419, 419, 440, 440, 467, 467, 506, 506, 527, 527, 557, 557, 586, 586, 623, 623], "q = (1/2, 1/2, 0)": [111, 128, 142, 143, 147, 156, 162, 166, 168, 174, 175, 179, 180, 180, 186, 189, 194, 195, 204, 231, 235, 241, 252, 261, 265, 279, 288, 288, 300, 312, 318, 322, 323, 330, 334, 342, 342, 351, 355, 356, 361, 365, 386, 390, 398, 405, 409, 417, 425, 432, 438, 440, 444, 447, 458, 459, 464, 466, 491, 502, 510, 520, 544, 555, 580, 587], "q = (1/2, 1/2, 1/2)": [121, 121, 143, 143, 151, 151, 165, 165, 170, 170, 175, 175, 178, 178, 188, 188, 197, 197, 217, 217, 239, 239, 255, 255, 273, 273, 288, 288, 305, 305, 319, 319, 327, 327, 338, 338, 342, 342, 360, 360, 364, 364, 393, 393, 400, 400, 409, 409, 429, 429, 440, 440, 448, 448, 457, 457, 462, 462, 505, 505, 508, 508, 550, 550, 584, 584]}, "dispersion_cm-1": {"(ζ, 0, 0)": {"ζ = 0": [0, 0, 0, 68, 70, 75, 92, 123, 140, 141, 145, 150, 163, 163, 165, 167, 168, 172, 172, 173, 193, 203, 241, 247, 256, 259, 273, 285, 289, 289, 297, 297, 302, 306, 308, 309, 317, 319, 328, 332, 336, 337, 345, 349, 352, 364, 375, 392, 393, 395, 424, 434, 438, 455, 471, 473, 516, 521, 527, 531, 537, 537, 571, 584, 619, 677], "ζ = 1/2*": [111, 128, 138, 144, 147, 156, 164, 165, 169, 173, 177, 178, 179, 185, 187, 193, 195, 201, 204, 226, 228, 234, 250, 258, 266, 267, 289, 296, 306, 308, 319, 321, 323, 325, 338, 344, 344, 352, 358, 360, 364, 372, 380, 384, 391, 399, 413, 417, 426, 431, 434, 437, 449, 451, 456, 456, 463, 464, 492, 511, 515, 521, 541, 554, 579, 589], "ζ = 1": [65, 108, 111, 116, 117, 123, 127, 132, 132, 134, 143, 145, 147, 147, 151, 158, 159, 161, 168, 172, 182, 184, 209, 234, 240, 244, 250, 286, 288, 290, 295, 295, 298, 300, 306, 310, 312, 312, 315, 325, 329, 345, 353, 359, 365, 368, 402, 406, 406, 410, 410, 418, 440, 451, 465, 468, 501, 510, 517, 543, 544, 557, 581, 599, 617, 625]}, "(0, ζ, 0)": {"ζ = 0": [0, 0, 0, 68, 70, 75, 92, 123, 140, 145, 145, 150, 163, 163, 165, 166, 167, 172, 172, 172, 193, 203, 241, 247, 256, 270, 273, 285, 289, 290, 293, 297, 297, 302, 306, 308, 318, 319, 328, 332, 336, 337, 345, 349, 352, 352, 364, 392, 393, 394, 424, 429, 434, 455, 471, 473, 500, 521, 524, 527, 537, 539, 571, 600, 619, 677], "ζ = 1/2*": [49, 62, 87, 93, 98, 107, 111, 126, 132, 137, 141, 148, 149, 157, 159, 165, 165, 166, 172, 178, 183, 195, 198, 233, 249, 261, 272, 280, 287, 289, 292, 297, 300, 303, 310, 310, 314, 322, 326, 327, 328, 348, 352, 355, 361, 373, 376, 394, 400, 402, 414, 421, 441, 451, 467, 469, 499, 514, 518, 538, 543, 549, 577, 598, 616, 646], "ζ = 1": [65, 108, 111, 116, 117, 123, 127, 132, 132, 134, 143, 145, 147, 147, 151, 158, 159, 161, 168, 172, 182, 184, 209, 234, 240, 244, 250, 286, 288, 290, 295, 295, 298, 300, 306, 310, 312, 312, 315, 325, 329, 345, 353, 359, 365, 368, 402, 406, 406, 410, 410, 418, 440, 451, 465, 468, 501, 510, 517, 543, 544, 557, 581, 599, 617, 625]}, "(0, 0, ζ)": {"ζ = 0": [0, 0, 0, 69, 73, 75, 92, 123, 140, 141, 145, 150, 163, 163, 165, 166, 168, 172, 172, 188, 193, 223, 247, 255, 256, 258, 273, 285, 288, 289, 293, 297, 297, 306, 307, 309, 310, 319, 322, 328, 336, 337, 345, 349, 352, 360, 364, 376, 392, 393, 395, 434, 438, 455, 471, 472, 516, 518, 521, 532, 537, 539, 571, 583, 663, 677], "ζ = 1/4*": [17, 21, 40, 55, 59, 95, 100, 116, 120, 136, 146, 150, 155, 163, 165, 169, 172, 174, 185, 187, 206, 219, 236, 247, 264, 266, 272, 284, 286, 290, 294, 297, 299, 304, 307, 308, 312, 319, 323, 326, 337, 337, 348, 349, 352, 358, 366, 373, 393, 395, 396, 421, 450, 457, 468, 470, 516, 518, 523, 529, 541, 542, 573, 582, 668, 679], "ζ = 1/2": [35, 35, 41, 41, 80, 80, 111, 111, 117, 117, 149, 149, 161, 161, 164, 164, 171, 171, 204, 204, 206, 206, 235, 235, 267, 267, 278, 278, 288, 288, 296, 296, 302, 302, 306, 306, 316, 316, 324, 324, 337, 337, 351, 351, 354, 354, 369, 369, 394, 394, 407, 407, 461, 461, 464, 464, 517, 517, 526, 526, 544, 544, 578, 578, 677, 677]}}, "density_of_states": {"bin_width_cm-1": 40, "percent_of_modes": [0, 1, 4, 10, 13, 7, 7, 10, 12, 8, 7, 7, 5, 4, 3, 2, 0]}, "mean_frequency_cm-1": 316, "mean_frequency_by_element_cm-1": {"Ca": 230, "Fe": 219, "O": 395}, "debye_temperature_of_the_mean_frequency_K": 606, "widest_gap_cm-1": 0, "zero_point_energy_meV_per_atom": 58.7, "vibrational_free_energy_meV_per_atom": {"50 K": 59, "100 K": 57, "200 K": 49, "298 K": 32, "600 K": -56, "1000 K": -230}, "vibrational_entropy_J_per_K_mol_atoms": {"50 K": 0.8, "100 K": 4.0, "200 K": 12.5, "298 K": 19.8, "600 K": 35.4, "1000 K": 47.7}, "isochoric_heat_capacity_J_per_K_mol_atoms": {"50 K": 2.2, "100 K": 7.9, "200 K": 16.4, "298 K": 20.2, "600 K": 23.6, "1000 K": 24.4}, "isochoric_specific_heat_at_298_K_J_per_g_K": 0.62, "mean_on_site_force_constant_N_per_m": {"Ca": 145, "Fe": 191, "O": 160}, "rms_displacement_along_one_axis_at_298_K_Å": {"Ca": 0.08, "Fe": 0.071, "O": 0.077}, "rms_displacement_along_one_axis_at_0_K_Å": {"Ca": 0.047, "Fe": 0.041, "O": 0.056}, "rms_displacement_by_axis_at_298_K_Å": {"Ca": {"a": 0.064, "b": 0.081, "c": 0.092}, "Fe": {"a": 0.07, "b": 0.072, "c": 0.072}, "O": {"a": 0.076, "b": 0.078, "c": 0.078}}}, "ground_state": {"method": "r²SCAN+U", "program": "dft", "energy_above_hull_meV_per_atom": 22, "magnetic_order": "antiferromagnetic"}, "notes_on_the_results": {"notes": ["The optical frequencies at Γ are without the shift of the longitudinal modes, which takes none above the highest.", "The zone's boundary is listed only where a wave doubles the cell. The softest mode there has 62% of its kinetic energy on Fe, 26% on O and 12% on Ca, and moves the atoms mostly along b.", "The spectrum has no gap wider than 6 cm⁻¹.", "The forces are those of its calculated antiferromagnetic order at 0 K.", "The remaining notes are on the crystal's structure and ground state.", "The lowest calculated mixture of competing phases rests on the fitted energy of Fe, with which that metal's compounds are usually off by 0.1 eV for each of its atoms, and seldom by over 0.3. Alloys and other metal-rich compounds of Fe are left out in r²SCAN+U, and one of them might lower the mixture.", "In its magnetic order, a distortion shifts atoms by up to 0.02 Å, which is averaged out in the structure that is given."]}, "run_times": {"this_property": ["r²SCAN+U single point, 236 runs (spin-polarised): from 48 s (44 atoms, 64 k-points) to 24 min (88 atoms, 32 k-points) on 16 vCPUs, summing to 28 h.", "PBEsol+U single point, 2 runs (44 atoms, 20 k-points, spin-polarised): 45 to 53 s each on 4 vCPUs (AMD EPYC).", "PBEsol+U single point, 2 runs (44 atoms, spin-polarised): 35 s (84 k-points) and 58 s (96 k-points) on 16 vCPUs (AMD EPYC).", "PBEsol+U search for the lowest filling of the orbitals (44 atoms, 9 k-points, spin-polarised, light settings): 75 s on 16 vCPUs (AMD EPYC).", "PBEsol+U relaxation (44 atoms, 40 k-points, spin-polarised, 6 steps): 61 s on 16 vCPUs (AMD EPYC).", "PBEsol+U single point with band energies, 2 runs (44 atoms, 84 k-points, spin-polarised): 64 s (bands at 42 k-points) and 1.7 min (bands at 110 k-points) on 16 vCPUs (AMD EPYC).", "PBEsol+U DFPT permittivity and Born charges with their ground state (44 atoms, 60 k-points, 144-point k-mesh for the field's response in a reduced basis, spin-polarised): 37 min on 32 vCPUs (Intel Xeon).", "phonopy, phonon spectrum and thermal properties from given force constants (22 atoms): 6 s on 4 vCPUs (AMD EPYC).", "phonopy, phonon density of states from given force constants (22 atoms): 3 s on 4 vCPUs (AMD EPYC).", "phonopy, phonon dispersion from given force constants (22 atoms): 2 s on 4 vCPUs (AMD EPYC).", "Together these used 462 vCPU-hours."]}}